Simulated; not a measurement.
{"formula": "Pt3GaO8", "space_group": "R-3m", "property": "band gap", "method": {"name": "HSE06, without phonons or spin–orbit coupling", "program": "The DFT code, with its own PAW data", "known_error": "We have no test on such magnets, and in our tests on 44 magnetic insulators of 3d metals HSE06 missed the measured gap by 0.7 eV on average."}, "notes": ["HSE06 with spin–orbit coupling isn't set up here for magnets.", "Spin–orbit coupling, which is left out, may change this gap.", "The remaining notes are on the crystal's structure and ground state.", "Without a U, r²SCAN+rVV10 can turn an insulating oxide or halide with moments into a metal.", "r²SCAN+rVV10 can give a metal moments that are too large, or that the real one lacks, and can choose the wrong order."], "caution": "Some of these results are doubtful; see the notes after them.", "values": {"band_gap_eV": 0.17, "gap_type": null, "least_direct_gap_eV": null, "band_gap_with_spin_orbit_eV": null, "sizes_of_the_largest_moments_within_atomic_spheres_μB": {"Pt": 0.2, "O": 0.14}}, "structure": {"cell": {"a": 6.154, "c": 12.693}, "sites": [["Pt", "9d", 0.5, 0, 0.5], ["Ga", "3b", 0, 0, 0.5], ["O", "6c", 0, 0, 0.2421], ["O", "18h", 0.166, 0.834, 0.0934]], "relaxed_in": "r²SCAN+rVV10", "starting_structure": "a calculated one from the Alexandria database"}, "ground_state": {"method": "r²SCAN+rVV10", "program": "dft", "energy_above_hull_meV_per_atom": 134, "band_gap_eV": 0.0, "band_gap_with_spin_orbit_eV": 0.0, "magnetic_order": "ferromagnetic", "kind_of_order_is_decided_in_this_method": false}, "notes_on_the_results": {"notes": ["By itself the majority spin has a gap of 3.58 eV, and the minority spin one of 0.17.", "The band edges were sought over the whole zone, but the least direct gap wasn't.", "HSE06's state is the lowest that the DFT code found in a search among other orbitals, spin states and valences, in the ground state's cell and magnetic order.", "It lies 0.7 meV per atom below the state that HSE06 reaches without a search, which has no gap.", "So the result hangs on a very small difference in energy.", "Its electrons have less symmetry than the structure, which wasn't relaxed in that state.", "A distortion would probably widen the gap.", "The search can miss a lower state, and doesn't try orders of the charges or orbitals that need a larger cell.", "The gap is from a k-mesh of 125 points, and is 5% wider on one of 343.", "HSE06 can hold up moments and open a false gap in a compound of a 4d or 5d metal that is really a metal, as many ruthenates and molybdates are.", "The remaining notes are on the crystal's structure and ground state.", "The crystal's relaxation began in space group C2/m with 12 atoms in the primitive cell, and ended within 0.03 Å of the higher symmetry of space group R-3m.", "The ground state's Fermi level lies about 0.2 eV below a gap of about 2.0 eV, with 1 hole between them for every 12 atoms."]}, "run_times": {"this_property": ["HSE06 single point (12 atoms, 5×5×5 k-mesh, spin-polarised): 2.2 min on 16 vCPUs (Intel Xeon).", "HSE06 search for a lower state of the electrons (12 atoms, 5×5×5 k-mesh, spin-polarised): 33 min on 16 vCPUs (Intel Xeon).", "HSE06 single point with a search for the band edges (12 atoms, 5×5×5 k-mesh, spin-polarised): 2.2 min on 16 vCPUs (Intel Xeon).", "HSE06 single point with a search for the band edges, on a denser k-mesh (12 atoms, 7×7×7 k-mesh, spin-polarised): 9.3 min on 16 vCPUs (Intel Xeon).", "Together these used 13 vCPU-hours."]}}